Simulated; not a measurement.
{"formula": "Nb5Cr4Ru", "space_group": "P4/mmm", "property": "magnetocrystalline anisotropy and orbital moments", "method": {"name": "r²SCAN with spin–orbit coupling, in the projected form, by second variation, summed by tetrahedra", "program": "dft", "known_error": "On 20 ferromagnetic metals in our tests, given their measured structures and orders, it had the measured easy direction for 16 and the anisotropy constant within a factor of two for 10, but another order can reverse its sign. r²SCAN has no unique form for spins that can tilt. On 60 random magnets with small cells, in the DFT code but with smearing, older PAW data and coarser k-meshes, the spin–orbit part in its multicollinear form, which we trust less, differed from the projected form's by a median of 21%, and had the other sign for 6. In the projected form, second variation came within 10% of self-consistent runs for 56 of the 58 of those that had both."}, "notes": ["The anisotropy is for 0 K, and includes the dipolar energy. We haven't tested the orbital moments against measurements.", "An element's sites are numbered as they come in the structure.", "The remaining notes are on the crystal's structure and ground state.", "r²SCAN puts the magnetic metals Cr, Fe and Co too low in energy beside many of their compounds, so one that has been made can seem unstable, most of all where that element is among its competing phases.", "r²SCAN can give a metal moments that are too large, or that the real one lacks, and can choose the wrong order."], "caution": "The crystal's structure or ground state is in some doubt; see the notes after the results.", "values": {"anisotropy_constant_MJ_per_m3": -0.098, "anisotropy_energy_meV_per_magnetic_atom": -0.023, "easy_plane_at_right_angles_to": "c", "direction_is_clear_of_the_k_point_error": true, "spin_magnetisation_T": 0.16, "orbital_moments_μB": {"spins along c": {"Nb1": -0.012, "Nb2": -0.012, "Nb3": -0.004, "Cr1": -0.012, "Ru": 0.003}, "spins along a": {"Nb1": -0.013, "Nb2": -0.011, "Nb3": -0.004, "Cr1": -0.012, "Ru": 0.004}}}, "structure": {"cell": {"a": 3.107, "c": 15.592}, "sites": [["Nb", "1a", 0, 0, 0], ["Nb", "2g", 0, 0, 0.1997], ["Nb", "2g", 0, 0, 0.3953], ["Cr", "2h", 0.5, 0.5, 0.0993], ["Cr", "2h", 0.5, 0.5, 0.2992], ["Ru", "1d", 0.5, 0.5, 0.5]], "relaxed_in": "r²SCAN", "starting_structure": "a guess, made by putting other elements into a known structure and scaling its cell"}, "ground_state": {"method": "r²SCAN", "program": "dft", "energy_above_hull_meV_per_atom": 142, "magnetic_order": "ferromagnetic", "kind_of_order_is_decided_in_this_method": false}, "notes_on_the_results": {"notes": ["Spin–orbit coupling is added to the collinear state by second variation. In r²SCAN the spin moments within atomic spheres are Nb1 −0.41, Nb2 −0.35, Nb3 −0.16, Cr1 1.22, Cr2 0.72 μB. The magnetic atoms are taken to be those of Cr1 and Cr2.", "The spins lie in the plane at right angles to c. Along c they cost 0.0230 meV per magnetic atom more, so K = −0.098 MJ/m³, to within about 0.023 from the k-points and how they are summed.", "In meV per magnetic atom, the energy along a less that along c is made of −0.0187 from spin–orbit coupling in second variation with smearing, −0.0026 from removing the smearing and −0.0017 from the dipolar fields between the atoms (without a sample's shape). Half the change in each element's spin–orbit energy is Nb −0.0099, Cr −0.0083, Ru −0.0005. That splits what two elements cause together equally between them, and would add up to the first part if second order were exact.", "Orbital moments are means over a site's atoms, projected on orthogonalised (Löwdin) atomic orbitals, in second variation, and positive where parallel to the atom's spin.", "The anisotropy field 2|K|/M would be 1.50 T, but no field, magnetic hardness or energy product is given as a value where μ₀M is under 0.2 T.", "The dipolar part is summed over the spin density of the run without spin–orbit coupling. It leaves out each atom's field on itself, taking an atom to be all the points that lie nearest to it. With touching spheres as the atoms, it would be −0.0016 meV per magnetic atom, in place of −0.0017.", "In its projected form, r²SCAN sees the spin density only along the direction that is being tested, so a tilt of the spins away from that direction has no exchange field.", "The finest k-mesh has 7,776 points. The directions' energies are summed on it by tetrahedra, which have no smearing but converge more slowly with the k-mesh. The density, the spin and orbital moments and the elements' shares have a Gaussian smearing of 0.1 eV. The PAW data and the cutoff, of 528 eV, are the defaults of the DFT code.", "The remaining notes are on the crystal's structure and ground state.", "The magnetic order is undecided, since the lowest states are too close to rank with confidence."]}, "run_times": {"this_property": ["r²SCAN single point (10 atoms, 288 k-points, spin-polarised): 28 s on 4 vCPUs (Intel Xeon).", "NumPy and SciPy, dipolar sum over the spin density: 7 s on 4 vCPUs (Intel Xeon).", "r²SCAN single point with force-theorem magnetic anisotropy, continued from the converged state, 2 runs (10 atoms, 288 k-points, spin-polarised): 3.7 min (2,304-point k-mesh for the non-self-consistent bands) and 7.9 min (7,776-point k-mesh for the non-self-consistent bands) on 4 vCPUs (Intel Xeon).", "Together these used 49 vCPU-minutes."]}}